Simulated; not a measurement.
{"formula": "C13H10FNO", "space_group": "P2_1", "property": "electric field gradients and quadrupole couplings", "method": {"name": "r²SCAN+rVV10", "program": "dft", "known_error": "In our tests on 74 crystals, 83 quadrupole couplings of various elements lay typically 10% from the measured ones, and within 25% four times in five, though small ones can be far off."}, "notes": ["The gradients are for atoms at rest. Vzz is the tensor's principal value of largest size. A coupling is the size of eQVzz/h, for the isotope's tabulated quadrupole moment Q (Stone, IAEA, INDC(NDS)-0833, 2021). A site's number counts its element's sites in the structure's order.", "Our tests had no ²H, and no ¹⁴N in a molecule. Where water or a CH₃, NH₃ or NH₄ group turns, a measured coupling is an average, and can be far smaller.", "The remaining notes are on the crystal's structure and ground state.", "In a crystal of molecules, the gap in r²SCAN+rVV10 was typically 35 to 45% narrower than by G₀W₀ in our tests."], "caution": "Some of these results are doubtful; see the notes after them.", "values": {"sites": {"C1": {"Vzz_1e21_V_per_m2": 2.34, "asymmetry": 0.29}, "C2": {"Vzz_1e21_V_per_m2": 3.09, "asymmetry": 0.07}, "C3": {"Vzz_1e21_V_per_m2": 2.85, "asymmetry": 0.08}, "C4": {"Vzz_1e21_V_per_m2": 2.25, "asymmetry": 0.28}, "C5": {"Vzz_1e21_V_per_m2": -3.1, "asymmetry": 0.05}, "C6": {"Vzz_1e21_V_per_m2": -4.38, "asymmetry": 0.89}, "C7": {"Vzz_1e21_V_per_m2": 3.09, "asymmetry": 0.12}, "C8": {"Vzz_1e21_V_per_m2": 3.28, "asymmetry": 0.09}, "C9": {"Vzz_1e21_V_per_m2": 2.63, "asymmetry": 0.33}, "C10": {"Vzz_1e21_V_per_m2": 1.67, "asymmetry": 0.67}, "C11": {"Vzz_1e21_V_per_m2": 2.9, "asymmetry": 0.51}, "C12": {"Vzz_1e21_V_per_m2": 3.36, "asymmetry": 0.21}, "C13": {"Vzz_1e21_V_per_m2": 2.69, "asymmetry": 0.07}, "H1": {"Vzz_1e21_V_per_m2": 3.37, "asymmetry": 0.21, "isotope": "2H", "quadrupole_coupling_size_MHz": 0.233, "highest_NQR_line_MHz": 0.187}, "H2": {"Vzz_1e21_V_per_m2": 2.89, "asymmetry": 0.07, "isotope": "2H", "quadrupole_coupling_size_MHz": 0.2, "highest_NQR_line_MHz": 0.153}, "H3": {"Vzz_1e21_V_per_m2": 2.85, "asymmetry": 0.09, "isotope": "2H", "quadrupole_coupling_size_MHz": 0.197, "highest_NQR_line_MHz": 0.152}, "H4": {"Vzz_1e21_V_per_m2": 2.86, "asymmetry": 0.06, "isotope": "2H", "quadrupole_coupling_size_MHz": 0.197, "highest_NQR_line_MHz": 0.151}, "H5": {"Vzz_1e21_V_per_m2": 2.81, "asymmetry": 0.06, "isotope": "2H", "quadrupole_coupling_size_MHz": 0.195, "highest_NQR_line_MHz": 0.149}, "H6": {"Vzz_1e21_V_per_m2": 2.86, "asymmetry": 0.05, "isotope": "2H", "quadrupole_coupling_size_MHz": 0.197, "highest_NQR_line_MHz": 0.151}, "H7": {"Vzz_1e21_V_per_m2": 2.88, "asymmetry": 0.04, "isotope": "2H", "quadrupole_coupling_size_MHz": 0.199, "highest_NQR_line_MHz": 0.151}, "H8": {"Vzz_1e21_V_per_m2": 2.87, "asymmetry": 0.06, "isotope": "2H", "quadrupole_coupling_size_MHz": 0.198, "highest_NQR_line_MHz": 0.152}, "H9": {"Vzz_1e21_V_per_m2": 2.88, "asymmetry": 0.06, "isotope": "2H", "quadrupole_coupling_size_MHz": 0.199, "highest_NQR_line_MHz": 0.152}, "H10": {"Vzz_1e21_V_per_m2": 2.92, "asymmetry": 0.05, "isotope": "2H", "quadrupole_coupling_size_MHz": 0.202, "highest_NQR_line_MHz": 0.154}, "O": {"Vzz_1e21_V_per_m2": -15.3, "asymmetry": 0.26, "isotope": "17O", "quadrupole_coupling_size_MHz": 9.49, "highest_NQR_line_MHz": 2.81}, "N": {"Vzz_1e21_V_per_m2": -7.11, "asymmetry": 0.26, "Vzz_axis": "at 87° to the line to its nearest atom, an H", "isotope": "14N", "quadrupole_coupling_size_MHz": 3.52, "highest_NQR_line_MHz": 2.86}, "F": {"Vzz_1e21_V_per_m2": 27.1, "asymmetry": 0.17}}}, "structure": {"cell": {"a": 5.447, "b": 6.122, "c": 14.561, "beta": 98.57}, "sites": [["C", "2a", -0.01, 0, 0.1751], ["C", "2a", 0.0332, 0.6927, 0.8756], ["C", "2a", 0.1424, 0.2474, 0.0677], ["C", "2a", 0.1825, 0.169, 0.4348], ["C", "2a", 0.1921, 0.8613, 0.1714], ["C", "2a", 0.1996, 0.3471, 0.3778], ["C", "2a", 0.3396, 0.1062, 0.0626], ["C", "2a", 0.3551, 0.0016, 0.4359], ["C", "2a", 0.3672, 0.9144, 0.1142], ["C", "2a", 0.3811, 0.3671, 0.3204], ["C", "2a", 0.4123, 0.5525, 0.2562], ["C", "2a", 0.4454, 0.6979, 0.6753], ["C", "2a", 0.457, 0.5169, 0.619], ["H", "2a", 0.0469, 0.6322, 0.2509], ["H", "2a", 0.0374, 0.1647, 0.4781], ["H", "2a", 0.1476, 0.4532, 0.782], ["H", "2a", 0.124, 0.3981, 0.0281], ["H", "2a", 0.1877, 0.8015, 0.8704], ["H", "2a", 0.3442, 0.8609, 0.4804], ["H", "2a", 0.3006, 0.7148, 0.7182], ["H", "2a", 0.3216, 0.387, 0.6186], ["H", "2a", 0.4771, 0.1451, 0.0185], ["H", "2a", 0.5236, 0.8082, 0.1114], ["O", "2a", 0.3841, 0.0867, 0.7681], ["N", "2a", 0.2065, 0.6735, 0.2272], ["F", "2a", 0.0328, 0.51, 0.3814]], "relaxed_in": "r²SCAN+rVV10", "starting_structure": "a measured one from the Crystallography Open Database"}, "ground_state": {"method": "r²SCAN+rVV10", "program": "dft", "energy_above_hull_meV_per_atom": 225, "magnetic_order": "none"}, "notes_on_the_results": {"notes": ["By Löwdin's projections, N's p orbital along the axis of Vzz holds 1.58 electrons, and the two across it 1.24 each on average. These counts move charge from anions to cations, so they compare only between sites with like neighbours, and to about 0.03 electron. In our tests such counts followed large changes of a gradient, but not always those of about 10%.", "Where the asymmetry is near 1, Vzz's sign and axis say little.", "The remaining notes are on the crystal's structure and ground state.", "Its volume ends 8% smaller and its cell's c ends 6% shorter than in the measured structure from which it began. The calculation leaves out thermal and zero-point expansion."]}, "run_times": {"this_property": ["r²SCAN+rVV10 single point with electric field gradients (52 atoms, 80 k-points): 28 s on 16 vCPUs (Intel Xeon).", "r²SCAN+rVV10 single point (52 atoms, 80 k-points): 57 s on 16 vCPUs (Intel Xeon).", "Together these used 23 vCPU-minutes."]}}